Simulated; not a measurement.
{"title": "Cl* + H* → HCl(g), at the two atoms of one dimer (Si–Cl and Si–H) on otherwise H-covered Si₀.₇₅Ge₀.₂₅(001)-2×1", "sort": "recombinative desorption", "process": "epitaxy on Si₀.₇₅Ge₀.₂₅ from the vapour, or its doping, pretreatment or contamination", "equation": "Cl* + H* → HCl(g)", "surface": "H-covered Si₀.₇₅Ge₀.₂₅(001)-2×1: rows of dimers, eight to a cell. Each dangling bond bears H, except at the reacting site. The site is the two atoms of one dimer (Si and Si), of which the first bears Cl and the second H. In the equation, * marks a group on the surface.", "series": [{"series": "recombinative desorption, as the crystal changes (reaction: Cl* + H* → HCl(g); face: (001)-2×1; cover of the other sites: H; site: the two atoms of one dimer)", "what_changes": "the crystal", "here": "Si₀.₇₅Ge₀.₂₅, at the two atoms of one dimer (Si–Cl and Si–H)"}, {"series": "recombinative desorption, as the strain changes (reaction: Cl* + H* → HCl(g); crystal: Si₀.₇₅Ge₀.₂₅; face: (001)-2×1; cover of the other sites: H; at the two atoms of one dimer (Si–Cl and Si–H))", "what_changes": "the strain", "here": "none"}, {"series": "recombinative desorption, as the reaction changes (crystal: Si₀.₇₅Ge₀.₂₅; face: (001)-2×1; cover of the other sites: H; site: the two atoms of one dimer)", "what_changes": "the reaction", "here": "Cl* + H* → HCl(g), at the two atoms of one dimer (Si–Cl and Si–H)"}, {"series": "recombinative desorption, as the cover of the other sites changes (reaction: Cl* + H* → HCl(g); crystal: Si₀.₇₅Ge₀.₂₅; face: (001)-2×1; at the two atoms of one dimer (Si–Cl and Si–H))", "what_changes": "the cover of the other sites", "here": "H"}, {"series": "recombinative desorption, as the site changes (reaction: Cl* + H* → HCl(g); crystal: Si₀.₇₅Ge₀.₂₅; face: (001)-2×1; cover of the other sites: H)", "what_changes": "the site", "here": "at the two atoms of one dimer (Si–Cl and Si–H)"}], "method": {"slab": "The slab has 7 atomic layers, and was built at the weighted mean of the r²SCAN+rVV10 lattice constants of Si and Ge. Its atoms are in one fixed random arrangement, apart from the site's, and other arrangements would give other values. Its lowest two layers are held, as is the underside's ending of H. The top's reconstruction and cover were chosen, and weren't tested against others. For this record DFT relaxed all but the 64 held atoms of the slab's 160 (Ge₂₇Si₈₅H₄₇Cl), in a periodic cell of 15.53 by 15.53 Å at 90° (2.41 nm²) that is 25 Å high.", "dft": "Plane-wave PAW DFT in our DFT code, with a cutoff of 510 eV (around which the plane waves fade out), the single k-point (0.25, 0.25), Gaussian smearing of 0.02 eV and a dipole correction. Each gas is one molecule in a box, at the same cutoff. Structures were converged on r²SCAN+rVV10's own forces, to 0.03 eV/Å unless a doubt says otherwise, by our optimiser, in which a learned potential only chooses the next point. Each energy is then a single point with a search for lower electronic states, magnetic ones included. The values in HSE06-D3(BJ), rev-vdW-DF2, RPBE and ωB97M-V are such single points on r²SCAN+rVV10's structures, and not those methods' own minima or saddles. RPBE has no dispersion term, so can put a state that dispersion binds, as it does a large adsorbed molecule, far too high.", "search": "Paths were searched with the potential PET-MAD (PET-MAD-S 1.6, learned from r²SCAN without spin), with D3(BJ) added. From 3 choices of reacting atoms it relaxed 95 poses with the bonds half made, tried to climb from 3 of them to saddles, and drove the bonds from 10 other starts, and found 3 paths, repeats included. 2 of the lowest paths were then tried in DFT. The record gives one that runs downhill from the gas if there is one, and otherwise the lowest, preferring those without side reactions. A lower path, or another reaction altogether, may exist.", "clusters": "A value “on a cluster” is the slab's in ωB97M-V, plus the named method's less ωB97M-V's on H13ClGeSi8, which is cut from each structure around the reacting atoms, with H on its 12 cut bonds. A gas is its own cluster. Those runs are our DFT code's, all-electron and scalar-relativistic, with the functionals in x2c-TZVPPall with added diffuse functions, and with no counterpoise correction. CCSD(T) is on restricted Hartree–Fock orbitals, with a frozen core and frozen natural orbitals, in x2c-TZVPPall, and MP2 adds the step to x2c-QZVPPall with diffuse functions, without extrapolating. Whatever the cluster leaves out, such as most of a molecule's binding by dispersion, stays the hybrid's. As a test of the cut, the change from r²SCAN+rVV10 to ωB97M-V in the reaction energy differs by 0.04 eV between cluster and slab, or 1% of that value.", "zero_point_terms": "They are harmonic, from the vibrations of 8 atoms at and around the reacting bonds, with all the others held. Each is for r²SCAN+rVV10's own states, and needn't suit a method whose value is between others."}, "known_errors": ["This sort of step missed our check against measurements. Against 6 measured barriers to the desorption of H₂ from Si, Ge and diamond, and of HCl and HBr from Ge, with zero-point terms added and the lowest of our mechanisms for each, r²SCAN+rVV10 was off by 0.33 eV on average (15% of their mean size), and too high in 4. On the same structures the error was 0.34 eV (15%) in HSE06-D3(BJ), 0.43 eV (19%) in rev-vdW-DF2, 0.49 eV (21%) in RPBE. Of 8 differences over 0.3 eV between those cases, r²SCAN+rVV10 had the right sign in 8, and was off by 0.63 eV (39%) on average. Most of the references rest on desorption peaks with an assumed prefactor, and are uncertain by about 15%. The largest misses, on diamond, are each for one mechanism. ", "In 94 random steps of this kind, a second search with two to four times the tries found a path more than 0.1 eV lower, or one with no barrier, in 6, where barriers averaged 1.0 eV. Six slower ones hadn't ended, and neither search can find a mechanism that wasn't among its routes.", "On our structures, mostly of non-metals, VASP's single points repeated 133 of r²SCAN+rVV10's barriers to 0.008 eV on average (1% of their mean size), and 159 reaction energies to 0.012 eV (1%). A finer k-mesh moved such values by under 0.01 eV on average (under 1%), and by 0.17 eV at most.", "Energies are electronic ones, extrapolated to no smearing, with no zero-point, thermal or entropy terms and no spin–orbit coupling. They hold for this slab and coverage, and the slab's size wasn't varied for this case."], "reacting_bonds": {"site_and_mechanism": "the two groups join and leave", "bonds_to_form": ["Cl160–H159"], "bonds_to_break": ["Si12–H159"], "pairs_that_the_search_drew_together": ["Si12–Cl160"], "bonds_free_to_break_or_stay": ["Si11–Cl160"]}, "outcome": "No saddle was found. The path rose to a shallow minimum 2.77 eV above its start. So as far as it was followed, the step needs only the rise to the products apart. The rest of the way to the gas wasn't calculated.", "values": [{"quantity": "rise with no saddle", "definition": "The energy of the products apart less that of the surface before the step. r²SCAN+rVV10 found no saddle on the way. The other methods didn't test for one.", "eV": {"r²SCAN+rVV10": 3.04, "CCSD(T) on a cluster": 3.01, "HSE06-D3(BJ)": 2.98, "rev-vdW-DF2": 2.77, "RPBE": 2.46, "ωB97M-V": 3.16}, "agreement": "The slab's 4 methods with dispersion span 0.39 eV, or 13% of r²SCAN+rVV10's value.", "zero_point_term_to_add_eV": {"r²SCAN+rVV10": -0.08}}, {"quantity": "reaction energy", "definition": "The energy of the products apart less that of the surface before the step. It's negative where the step releases energy. The surface after is the lowest of 3 relaxed forms.", "eV": {"r²SCAN+rVV10": 3.04, "CCSD(T) on a cluster": 3.01, "HSE06-D3(BJ)": 2.98, "rev-vdW-DF2": 2.77, "RPBE": 2.46, "ωB97M-V": 3.16}, "agreement": "The slab's 4 methods with dispersion agree on the sign, and span 0.39 eV, or 13% of r²SCAN+rVV10's value. RPBE, without dispersion, has the same sign as r²SCAN+rVV10.", "zero_point_term_to_add_eV": {"r²SCAN+rVV10": -0.08}}, {"quantity": "reaction energy before anything leaves", "definition": "The energy of the path's end less that of the surface before the step.", "eV": {"r²SCAN+rVV10": 2.77, "CCSD(T) on a cluster": 2.83, "HSE06-D3(BJ)": 2.66, "rev-vdW-DF2": 2.5, "RPBE": 2.42, "ωB97M-V": 2.93}, "agreement": "The slab's 4 methods with dispersion agree on the sign, and span 0.43 eV, or 16% of r²SCAN+rVV10's value. RPBE, without dispersion, has the same sign as r²SCAN+rVV10.", "zero_point_term_to_add_eV": {"r²SCAN+rVV10": -0.06}}, {"quantity": "desorption energy of what leaves", "definition": "The energy of the products apart less that of the path's end. It includes the surface's relaxation afterwards, and no barrier to it was searched for.", "eV": {"r²SCAN+rVV10": 0.27, "CCSD(T) on a cluster": 0.18, "HSE06-D3(BJ)": 0.32, "rev-vdW-DF2": 0.26, "RPBE": 0.05, "ωB97M-V": 0.22}, "agreement": "The slab's 4 methods with dispersion agree on the sign, and span 0.10 eV, or 37% of r²SCAN+rVV10's value. RPBE, without dispersion, has the same sign as r²SCAN+rVV10.", "zero_point_term_to_add_eV": {"r²SCAN+rVV10": -0.02}}], "states": {"about": "All of these are r²SCAN+rVV10's, unless a key names another method. An atom's number is its place in the cell, and a bonded neighbour is any atom within about 1.3 times the sum of the covalent radii, which at a saddle can be a mere contact. Energies count from the surface before the step, with any arriving gas far away. Stiff vibrations are the harmonic ones above 1300 cm⁻¹, of the atoms around the reacting bonds alone. Bader's charges are left out where their basins were doubtful, and on a slab with covalent bonds between like atoms, where their signs can mislead. Löwdin's are on another scale, and are too positive by the electrons that their orbitals miss, as their mean shows. A slab's gap and edges are those of the whole thin slab at its k-points, surface states and underside included, so they aren't the material's own. Those points omit Γ, so they can overstate even the slab's gap, and serve only to compare states. Where a molecule has no bound empty level, its LUMO is a state of its box. The dipole is the whole cell's, and is positive where its positive end is on top.", "in_order": [{"state": "the surface before the step", "is": "a minimum", "energy_eV": 0.0, "lengths_Å": {"Cl160–H159": 3.7, "Si12–H159": 1.49, "Si12–Cl160": 3.7, "Si11–Cl160": 2.08}, "stiff_vibrations_per_cm": [2162], "bonded_neighbours_Å": {"Si11": "Cl160 2.08, Si27 2.35, Si12 2.41, Ge23 2.39", "Si12": "H159 1.49, Si28 2.36, Si24 2.36, Si11 2.41", "H159": "Si12 1.49", "Cl160": "Si11 2.08"}, "loewdin_charges_e": {"Si11": 0.39, "Si12": 0.14, "H159": -0.04, "Cl160": -0.24, "mean of all atoms": 0.04}, "gap_eV": {"r²SCAN+rVV10": 1.91, "HSE06-D3(BJ)": 2.34}, "band_edges_from_the_vacuum_eV": {"r²SCAN+rVV10": {"highest_filled": -5.38, "lowest_empty": -3.47}, "HSE06-D3(BJ)": {"highest_filled": -5.61, "lowest_empty": -3.27}}, "dipole_e_Å": 0.07}, {"state": "the path's start", "is": "a minimum", "energy_eV": 0.0, "lengths_Å": {"Cl160–H159": 3.7, "Si12–H159": 1.49, "Si12–Cl160": 3.7, "Si11–Cl160": 2.08}}, {"state": "the path's end", "is": "a minimum", "energy_eV": 2.77, "lengths_Å": {"Cl160–H159": 1.32, "Si12–H159": 2.32, "Si12–Cl160": 3.61, "Si11–Cl160": 4.01}, "stiff_vibrations_per_cm": [2291], "bonded_neighbours_Å": {"Si11": "Si12 2.31, Si27 2.32, Ge23 2.36", "Si12": "Si11 2.31, Si24 2.38, Si28 2.38", "H159": "Cl160 1.32", "Cl160": "H159 1.32"}, "loewdin_charges_e": {"Si11": 0.27, "Si12": -0.17, "H159": 0.21, "Cl160": -0.24, "mean of all atoms": 0.04}, "gap_eV": {"r²SCAN+rVV10": 1.23, "HSE06-D3(BJ)": 1.63}, "dipole_e_Å": -0.13}, {"state": "the surface after the step", "is": "a minimum", "bonded_neighbours_Å": {"Si11": "Si12 2.29, Si27 2.32, Ge23 2.36", "Si12": "Si11 2.29, Si28 2.38, Si24 2.38"}, "loewdin_charges_e": {"Si11": 0.23, "Si12": -0.14, "mean of all atoms": 0.04}, "gap_eV": {"r²SCAN+rVV10": 1.22, "HSE06-D3(BJ)": 1.59}, "band_edges_from_the_vacuum_eV": {"r²SCAN+rVV10": {"highest_filled": -5.11, "lowest_empty": -3.9}, "HSE06-D3(BJ)": {"highest_filled": -5.29, "lowest_empty": -3.69}}, "dipole_e_Å": 0.15}, {"state": "the leaving gas", "is": "a molecule of HCl", "lengths_Å": {"Cl160–H159": 1.28}, "stiff_vibrations_per_cm": [2972], "bonded_neighbours_Å": {"H159": "Cl160 1.28", "Cl160": "H159 1.28"}, "loewdin_charges_e": {"H159": 0.28, "Cl160": -0.19, "mean of all atoms": 0.05}, "homo_lumo_gap_eV": {"r²SCAN+rVV10": 7.77, "HSE06-D3(BJ)": 8.29}}]}, "structures": {"about": "Positions in Å of the reacting groups and the atoms that hold them, with the vacuum along +z. The slab is periodic in its plane, so two bonded atoms may be printed a cell apart. The minima and saddles are r²SCAN+rVV10's.", "the path's start": "Si11 8.55 7.82 15.07; Si12 10.96 7.78 15.07; Ge23 7.88 5.85 13.90; Si24 11.53 5.82 13.87; Si27 7.92 9.73 13.85; Si28 11.55 9.71 13.85; H159 11.47 7.79 16.47; Cl160 7.81 7.86 17.02", "the path's end": "Si11 8.86 7.80 14.64; Si12 11.08 7.77 15.23; Ge23 7.86 5.79 13.91; Si24 11.53 5.85 13.90; Si27 7.91 9.77 13.86; Si28 11.54 9.68 13.88; H159 10.42 8.64 17.28; Cl160 9.82 9.38 18.20"}, "run_times": ["relaxations with the learned potential PET-MAD and D3(BJ) (160 atoms): 29 s on 8 vCPUs (AMD EPYC).", "search for the step's paths with the learned potential PET-MAD and D3(BJ) (160 atoms): 3,241 s on 16 vCPUs (AMD EPYC).", "r²SCAN+rVV10 relaxation in our DFT code, with the learned potential PET-MAD choosing the steps, 4 runs (158 to 160 atoms): 73 to 116 s each on 16 vCPUs (AMD EPYC).", "r²SCAN+rVV10 single point in our DFT code, with a search for lower electronic states, 7 runs (158 to 160 atoms): 213 to 392 s each on 16 vCPUs (AMD EPYC).", "r²SCAN+rVV10 search for saddles and their ends in our DFT code, with the learned potential PET-MAD choosing the steps (160 atoms): 13,183 s on 16 vCPUs (AMD EPYC).", "r²SCAN+rVV10 relaxation of a molecule in our DFT code, with the learned potential PET-MAD choosing the steps (2 atoms): 24 s on 8 vCPUs (AMD EPYC).", "r²SCAN+rVV10 single point of a molecule in our DFT code, with a search for lower electronic states (2 atoms): 22 s on 8 vCPUs (AMD EPYC).", "rev-vdW-DF2 single point of a molecule in our DFT code, with a search for lower electronic states (2 atoms): 9 s on 8 vCPUs (AMD EPYC).", "RPBE single point of a molecule in our DFT code, with a search for lower electronic states (2 atoms): 9 s on 8 vCPUs (AMD EPYC).", "HSE06-D3(BJ) single point of a molecule in our DFT code, with a search for lower electronic states (2 atoms): 9 s on 8 vCPUs (AMD EPYC).", "ωB97M-V single point of a molecule in our DFT code, with a search for lower electronic states (2 atoms): 34 s on 8 vCPUs (AMD EPYC).", "rev-vdW-DF2 single point in our DFT code, with a search for lower electronic states (160 atoms): 81 s on 16 vCPUs (AMD EPYC).", "RPBE single point in our DFT code, with a search for lower electronic states (160 atoms): 111 s on 16 vCPUs (AMD EPYC).", "HSE06-D3(BJ) single point in our DFT code, with a search for lower electronic states (160 atoms): 30 s on one H200.", "ωB97M-V single point in our DFT code, with a search for lower electronic states (160 atoms): 79 s on one H200.", "rev-vdW-DF2 single points on 2 structures in our DFT code, with a search for lower electronic states (160 atoms): 226 s on 16 vCPUs (AMD EPYC).", "RPBE single points on 2 structures in our DFT code, with a search for lower electronic states (160 atoms): 151 s on 16 vCPUs (AMD EPYC).", "HSE06-D3(BJ) single points on 2 structures in our DFT code, with a search for lower electronic states (160 atoms): 46 s on one H200.", "ωB97M-V single points on 2 structures in our DFT code, with a search for lower electronic states (160 atoms): 139 s on one H200.", "r²SCAN+rVV10 force constants by finite differences in our DFT code, 3 runs (158 to 160 atoms): 429 to 899 s each on 16 vCPUs (AMD EPYC).", "r²SCAN+rVV10 force constants by finite differences in our DFT code (2 atoms): 19 s on 8 vCPUs (AMD EPYC).", "single points of a molecule or a capped cluster in HSE06-D3(BJ), ωB97M-V, r²SCAN+rVV10, in a triple-zeta basis, in our DFT code, 4 runs (2 to 23 atoms): 3 to 33 s each on 8 vCPUs (AMD EPYC).", "CCSD(T) of a molecule or a capped cluster in a triple-zeta basis, with MP2 in a quadruple-zeta one, in our DFT code, 3 runs (21 to 23 atoms): 101 to 234 s each on 32 vCPUs (AMD EPYC, Intel Xeon).", "CCSD(T) of a molecule or a capped cluster in a triple-zeta basis, with MP2 in a quadruple-zeta one, in our DFT code (2 atoms): 3 s on 8 vCPUs (AMD EPYC)."]}